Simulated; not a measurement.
{"formula": "Pd4Pt5Zn4", "space_group": "I4/m", "property": "relaxed structure and formation energy", "method": {"name": "r²SCAN", "program": "our DFT code", "known_error": "On alloys and other crystals with few anions or none in our tests, it missed measured formation enthalpies by 0.05 eV per atom and volumes by 1.5% on average. Its competing phases and elements may have used any of our builds. Put on one zero, their energies agreed within 0.13 meV per atom in nine of ten, but about one magnetic run in fifty ended in another state."}, "notes": ["A learned potential took the relaxation's first steps, and DFT finished it. No distortion of lower symmetry was looked for, except any that an order of spins or orbitals brings, so the crystal may be unstable against one.", "The values with spin–orbit coupling rest on a further run, with no atom moved. All the others leave it out. In our tests on six compounds, our DFT code and VASP differed by 0.01 eV per atom on average in the coupling's effect on the formation energy.", "The hull is built from a list of measured and predicted phases of these elements, in the same method. Most of those were relaxed by a learned potential and then loosely by DFT, which in a few left the potential's cell as it was.", "In our tests the cohesive energies of 22 transition metals missed by 0.4 eV per atom on average, and a compound carries its elements' errors in proportion.", "The states at the Fermi level are averaged over about 0.1 eV.", "A label such as Pt1 counts that element's sites, in the structure's order.", "The formation energy is relative to fcc Pd (ferromagnetic in r²SCAN, unlike the real metal; the moments lower that metal by about 10 meV per Pd atom), fcc Pt and hcp Zn.", "Our list of phases has no other structure of this formula, so none was compared."], "values": {"formation_energy_eV_per_atom": -0.419, "energy_above_hull_meV_per_atom": 19, "cohesive_energy_eV_per_atom": 4.32, "band_gap_eV": 0.0, "states_at_fermi_level_per_eV_per_atom": 0.46, "unenhanced_sommerfeld_coefficient_mJ_per_K2_per_mol_of_atoms": 1.08, "density_g_per_cm3": 14.6, "volume_Å3_per_atom": 14.55, "magnetic_order": "none", "formation_energy_with_spin_orbit_eV_per_atom": -0.402, "band_gap_with_spin_orbit_eV": 0.0, "states_at_fermi_level_with_spin_orbit_per_eV_per_atom": 0.49, "dimensions_of_bonding": 3, "is_polar": false, "nearest_neighbours_Å": {"Pt–Zn": 2.61, "Pd–Zn": 2.67}, "neighbours": {"Pd": "4 Zn (2 at 2.67, 1 at 2.69 and 1 at 2.78 Å), 3 Pt (1 at 2.74 and 2 at 2.75 Å) and 5 Pd (4 at 2.81 and 1 at 2.82 Å) [cuboctahedron]", "Pt1": "4 Zn at 2.63 Å and 8 Pt at 2.80 Å [cuboctahedron]", "Pt2": "5 Zn (1 at 2.61, 2 at 2.64 and 2 at 2.81 Å), 3 Pd (1 at 2.74 and 2 at 2.75 Å) and 4 Pt (2 at 2.79 and 2 at 2.80 Å) [cuboctahedron]", "Zn": "6 Pt at 2.61 to 2.81 Å, 4 Pd (2 at 2.67, 1 at 2.69 and 1 at 2.78 Å) and 2 Zn at 2.96 Å [cuboctahedron]"}, "lowest_mixture_of_other_formulas": [{"formula": "Pd2Zn", "space_group": "Pnma", "share_of_atoms": 0.446, "formation_energy_eV_per_atom": -0.48, "structure_is_from": "the Materials Project"}, {"formula": "Pt3Zn", "space_group": "Pm-3m", "share_of_atoms": 0.431, "formation_energy_eV_per_atom": -0.364, "structure_is_from": "the Materials Project"}, {"formula": "PdPt6Zn5", "space_group": "Immm", "share_of_atoms": 0.123, "formation_energy_eV_per_atom": -0.547, "structure_is_from": "Alexandria"}], "energy_above_that_mixture_meV_per_atom": 19}, "structure": {"cell": {"a": 9.765, "c": 3.967}, "sites": [["Pd", "8h", 0.0884, 0.3858, 0], ["Pt", "2a", 0, 0, 0], ["Pt", "8h", 0.3074, 0.5607, 0], ["Zn", "8h", 0.1394, 0.769, 0]], "relaxed_in": "r²SCAN", "before_relaxation": {"source": "a calculated one from the Alexandria database", "space_group": "I4/m", "cell": {"a": 9.863, "c": 4.009}, "sites": [["Pd", "8h", 0.0884, 0.3855, 0], ["Pt", "2a", 0, 0, 0], ["Pt", "8h", 0.3076, 0.5592, 0], ["Zn", "8h", 0.1397, 0.7691, 0]]}}, "notes_on_the_results": {"notes": ["No lower state came from starting with parallel or opposed spins."]}, "run_times": {"relaxation_and_ground_state": ["The learned potential PET-MAD, first guess at the structure, which DFT may not use (13 atoms): 7 s on 4 vCPUs (AMD EPYC).", "Our DFT code, r²SCAN single point, 7 runs (13 atoms): from 14 s (48 k-points, spin-polarised) to 30 s (160 k-points, spin-polarised, light settings) on 4 vCPUs (Intel Xeon), summing to 2.3 min.", "Our DFT code, r²SCAN single point, 6 runs: from 11 s (13 atoms, 160 k-points, spin-polarised, light settings) to 2.2 min (26 atoms, 96 k-points, spin-polarised, light settings) on 16 vCPUs (Intel Xeon), summing to 3.4 min.", "Our DFT code, r²SCAN relaxation (13 atoms, 192 k-points, 6 steps): 8 s on 16 vCPUs (Intel Xeon).", "Our DFT code, r²SCAN single point with band energies (13 atoms, 320 k-points, bands at 195 k-points): 28 s on 16 vCPUs (Intel Xeon).", "Our DFT code, r²SCAN single point with density of states (13 atoms, 162 k-points, 1,296-point k-mesh for the density of states): 18 s on 16 vCPUs (Intel Xeon).", "Our DFT code, r²SCAN+SOC single point with density of states (13 atoms, 162 k-points, 1,296-point k-mesh for the density of states): 1.8 min on 16 vCPUs (Intel Xeon).", "Together these used 1.8 vCPU-hours."]}}